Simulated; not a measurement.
{"material": "amorphous Ta₅₈Ga₁₉Ti₁₆Nb₇ oxide", "nominal_atomic_percent": {"Ga": 5.88, "Nb": 2.17, "O": 69.04, "Ta": 17.96, "Ti": 4.95}, "how_its_cells_were_made": "The learned potential PET-MAD-S 1.6 cooled 6 melts of about 100 atoms (starting temperature 3800 to 4200 K) at 83 to 93 K/ps, with its pressure corrected to DFT's, to 45% of their starting temperature, and then to 300 K in a few ps. VASP, in r²SCAN+rVV10 without spin, then relaxed each glass's atoms and volume at 0 K. Springs kept the hot anions from pairing. So fast a quench leaves more disorder than a real glass has, and the composition may really crystallise or unmix.", "cell": "Number 4 of 6. One cell's values scatter about the glass's.", "atoms_in_the_cell": {"Ga": 6, "Nb": 2, "O": 69, "Ta": 18, "Ti": 5}, "structure": {"method": "A learned potential's quench, last relaxed in r²SCAN+rVV10 by our DFT code.", "cubic_cell_side_angstrom": 10.943, "positions_angstrom": {"Ga": [[7.87, 10.49, 8.04], [0.35, 2.06, 8.76], [2.43, 6.31, 10.72], [2.15, 4.52, 2.33], [3.99, 9.11, 5.69], [6.85, 9.75, 1.02]], "Nb": [[4.37, 6.87, 2.66], [10.39, 7.08, 8.92]], "O": [[4.02, 7.43, 4.83], [4.61, 8.44, 7.34], [9.63, 4.48, 5.27], [6.44, 7.43, 3.62], [5.73, 3.49, 7.83], [9.72, 10.41, 1.22], [5.08, 10.32, 0.56], [4.55, 1.83, 9.79], [7.49, 9.49, 6.55], [7.37, 3.16, 3.02], [4.43, 4.7, 9.72], [0.26, 1.24, 10.51], [1.12, 0.77, 7.72], [3.23, 7.42, 9.55], [2.38, 4.57, 0.51], [6.64, 9.87, 2.82], [3.67, 1.53, 6.81], [5.58, 9.71, 4.89], [9.79, 2.13, 4.33], [7.24, 8.05, 0.55], [5.42, 2.86, 4.97], [9.39, 2.17, 8.87], [2.73, 5.97, 3.39], [7.35, 0.25, 10.91], [1.2, 5.06, 5.42], [0.82, 8.41, 8.7], [1.25, 7.09, 0.97], [7.81, 4.79, 7.85], [4.21, 8.69, 2.5], [7.24, 3.35, 9.95], [1.92, 3.16, 9.08], [7.93, 2.4, 6.25], [6.46, 9.6, 8.97], [1.0, 5.76, 9.23], [0.43, 10.86, 5.21], [4.67, 5.16, 5.77], [0.17, 3.35, 7.24], [8.86, 2.31, 0.74], [2.89, 4.32, 6.96], [3.38, 3.32, 2.98], [2.62, 2.04, 0.63], [9.56, 7.53, 2.07], [3.7, 10.18, 9.12], [2.48, 9.63, 6.66], [8.8, 7.47, 5.05], [1.29, 9.79, 0.35], [9.38, 5.86, 10.05], [0.41, 9.33, 3.0], [9.9, 8.14, 10.61], [8.78, 7.45, 7.87], [6.18, 6.8, 8.89], [6.8, 1.08, 8.33], [0.59, 3.96, 3.02], [4.03, 6.46, 0.98], [5.66, 3.37, 1.16], [1.68, 2.2, 5.15], [5.33, 1.23, 2.81], [7.42, 4.94, 5.16], [0.43, 1.15, 2.49], [6.9, 5.47, 0.13], [8.76, 10.17, 4.15], [5.4, 5.2, 3.22], [2.36, 6.97, 6.96], [3.39, 10.68, 4.63], [8.69, 5.07, 1.7], [2.97, 0.01, 2.15], [9.29, 10.53, 9.14], [10.54, 5.99, 7.18], [6.72, 7.07, 6.24]], "Ta": [[8.58, 6.75, 0.64], [7.62, 3.67, 1.05], [10.47, 10.83, 3.65], [6.25, 5.03, 9.34], [2.89, 5.96, 5.57], [2.06, 0.53, 6.18], [5.19, 3.1, 3.0], [4.45, 3.2, 6.53], [7.79, 2.75, 8.12], [1.54, 0.58, 1.1], [5.23, 0.03, 9.78], [7.35, 8.95, 4.56], [0.31, 3.42, 4.75], [4.57, 10.48, 3.11], [3.31, 3.19, 10.28], [9.27, 0.6, 10.76], [8.74, 6.13, 6.34], [0.1, 8.51, 1.22]], "Ti": [[6.06, 6.02, 4.84], [8.3, 3.22, 4.69], [6.3, 8.18, 7.72], [2.65, 8.61, 8.41], [1.11, 4.8, 7.6]]}}, "density": {"method": "The volume that VASP's r²SCAN+rVV10 gave after the learned potential's quench.", "known_error": "It was 4% from the measured density (root mean square) in 45 oxide glasses and dense films.", "g_per_cm3": 6.59}, "thermal_conductivity": {"method": "Calculated by the harmonic theory of Allen and Feldman, in r²SCAN+rVV10 without spin, by our plane-wave PAW DFT code. That relaxed the cell's atoms again at its volume, to 0.003 eV/Å, and found its force constants by perturbation theory, at 500 eV and Γ. They were interpolated to 4×4×4 wavevectors, with the long-ranged forces of the Born charges. A mode's diffusivity sums its couplings to the others by the heat flux, and we gave that sum's delta function a Gaussian's standard deviation of 1.1 meV, which is four spacings of the lower half of the modes. The modes have Bose–Einstein statistics, and the structure is frozen at every temperature. Anharmonicity, the long free paths of sound waves, any electrons' heat and a film's interfaces are left out.", "known_error": "It usually reads low, and it failed its check on films. For about 55 bulk oxide glasses at room temperature, it gave a median 0.8 of the measured value, and 0.65 to 1.1 for eight in ten. About a quarter of those were measured as diffusivities, which we multiplied by our own heat capacities. For 19 oxide and nitride films the median was 0.8 too, but that range was 0.5 to 1.6, and it predicted the changes between one laboratory's films no better than assuming none. In–Zn and In–Ga–Zn oxides read 0.45 to 0.75, and no oxide of Hf or Zr could be checked. Other temperatures are nearly unchecked, and the cold values can be much lower still, as Si₃N₄'s was at 100 K.", "cautions": ["Some of these results are doubtful; see the notes after them."], "at_300_k_w_per_m_k": 0.704, "along_x_y_and_z_at_300_k_w_per_m_k": [0.703, 0.739, 0.669], "by_temperature_w_per_m_k": {"100 K": 0.363, "150 K": 0.489, "200 K": 0.582, "250 K": 0.652, "300 K": 0.704, "400 K": 0.772, "500 K": 0.811, "600 K": 0.836}, "notes_on_the_results": {"cautions": ["In this cell, some interpolated modes away from Γ are imaginary, and are left out."]}}, "dielectric_response": {"method": "Perturbation theory in r²SCAN+rVV10 by our DFT code, on a shifted 2×2×2 mesh, with the ions' part from the harmonic modes at Γ. One soft mode can dominate that part in a cell.", "known_error": "These weren't themselves checked against measurements. In 356 oxide cells both constants were a median 2% above those of a method in VASP, whose static constant erred by about 25% against measured oxides. That one was 1.6 to 1.8 times too high for five of nine films with much La or Zr, and only 0.4 to 0.6 of the four highest measured constants, those of Nb₂O₅, SrTa₂O₆, LaLuO₃ and a bismuth borate.", "electronic_dielectric_constant": 4.36, "static_dielectric_constant": 23.4, "mean_born_charges_e": {"Ga": 3.37, "Nb": 5.67, "O": -2.41, "Ta": 6.11, "Ti": 5.03}}, "run_times": ["r²SCAN+rVV10 relaxation, perturbation theory with a field and Allen–Feldman sums in our DFT code (100 atoms): 630 s on 16 vCPUs (AMD EPYC)."]}